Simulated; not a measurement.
{"formula": "Fr4CrTe4", "space_group": "I-42m", "property": "refractive index and optical absorption", "method": {"name": "r²SCAN+rVV10 by independent particles, moved to HSE06's gap, without excitons, local fields, phonons or spin–orbit coupling", "program": "dft", "known_error": "We have no test on magnets, and in our tests on 54 other crystals with direct gaps over 1.2 eV, it missed the refractive index measured below the gap by 3% on average."}, "notes": ["In a magnet one shift for all transitions is crude, and those within an ion's own shell, which colour many such crystals, are missing. If p, d or f levels of Te form a band edge, spin–orbit coupling mixes them, which can brighten a weak or forbidden transition, though not one that parity forbids.", "Spin–orbit coupling, which is left out, narrows the band gap by an estimated 0.15 eV, and may move the onsets by as much.", "HSE06 can open a false gap in a magnetic chalcogenide, pnictide or intermetallic compound of V, Cr, Fe, Co or Ni that is really a metal, or make a real gap far too wide: in one of our tests three times the measured one.", "The onsets share the error of HSE06's gap. In our tests on 44 magnetic insulators of 3d metals, HSE06 missed the measured gap, mostly an edge of absorption, by 0.7 eV on average, and was usually too wide.", "The remaining notes are on the crystal's structure and ground state.", "Nearly all the compounds of Fr from which the hull is built are copies of like elements' compounds, so a missing competing phase is likelier than usual.", "Without a U, the gap in r²SCAN+rVV10 of a compound with moments on an open d shell can be several times too narrow.", "With spin–orbit coupling a gap in r²SCAN+rVV10 is usually too narrow, so it needn't be nearer the real one than the gap without.", "r²SCAN+rVV10 can choose the wrong magnetic order, or give one to a crystal that really has none."], "caution": "Some of these results are doubtful; see the notes after them.", "values": {"refractive_index_at_long_wavelengths": 2.35, "electronic_permittivity": 5.54, "refractive_index_at_589_nm": 2.2, "refractive_index_at_589_nm_by_polarisation": {"across c": 2.22, "along c": 2.16}, "birefringence_at_long_wavelengths": 0.016, "birefringence_at_589_nm": 0.058, "abbe_number": null, "onset_of_direct_absorption_at_1_per_μm_eV": 1.29, "onset_above_band_gap_eV": 0.05, "onset_of_direct_absorption_at_10_per_μm_eV": 1.38, "direct_absorption_at_589_nm_per_μm": 0, "efficiency_of_an_ideal_solar_cell_0.5_μm_thick_by_direct_absorption_percent": 25.9}, "structure": {"cell": {"a": 7.632, "c": 15.274}, "sites": [["Fr", "8i", 0.1942, 0.1942, 0.3565], ["Cr", "2a", 0, 0, 0], ["Te", "8i", 0.1913, 0.1913, 0.0987]], "relaxed_in": "r²SCAN+rVV10", "starting_structure": "a guess, made by putting other elements into another crystal's structure, with its cell estimated from like compounds, by learned potentials and a fit to DFT's volumes"}, "ground_state": {"method": "r²SCAN+rVV10", "program": "dft", "energy_above_hull_meV_per_atom": 63, "magnetic_order": "antiferromagnetic"}, "notes_on_the_results": {"notes": ["Every transition is moved up by 0.34 eV, which makes the least direct gap 1.25 eV, as in HSE06. That is also its band gap, to within 0.02 eV.", "The transition across r²SCAN+rVV10's least direct gap is forbidden or nearly so: its Kane energy 2|p|²/m is under 0.01 eV. The first transition at that point whose mean Kane energy is 1 eV or more lies 1.76 eV higher.", "The polarisations' onsets lie close together: their spread, from where one reaches 1 per μm to where all do, is 0.05 eV.", "Up to 8 eV, the mean ε₂, smoothed by 0.1 eV, has peaks of 5.0 at 1.5 eV, 4.3 at 3.4 eV, 6.7 at 4.2 eV and 5.3 at 5.4 eV.", "The mean index rises by 0.7984 from 656 to 486 nm, for an Abbe number of 1.5, which doesn't count, since the crystal absorbs at or near those wavelengths.", "Sunlight (AM1.5G) offers 38.2 mA/cm² above the band gap of 1.24 eV, of which a film 500 nm thick on a mirror, with no reflection at its front, absorbs 30.0. With only the radiative loss of a perfect absorber with that gap, a film's efficiency would be 25.9%.", "The order of its spins splits polarisations that the given structure makes alike, so the spread of the onsets is unsure, and the birefringence may owe something to that order.", "The remaining notes are on the crystal's structure and ground state.", "The ground state's band edges weren't searched for again with spin–orbit coupling, so its gap with that may be too wide."]}, "run_times": {"this_property": ["HSE06 single point with band energies (18 atoms, 8 k-points, bands at 3 k-points, spin-polarised): 92 s on 32 vCPUs (Intel Xeon).", "PBEsol+U single point, 4 runs (18 atoms, 4 k-points, spin-polarised): 60 s to 2.1 min each on 4 vCPUs (Intel Xeon), summing to 5.9 min.", "PBEsol+U search for the lowest filling of the orbitals (18 atoms, 4 k-points, spin-polarised, light settings): 43 s on 4 vCPUs (Intel Xeon).", "HSE06 single point (18 atoms, 8 k-points, spin-polarised): 96 s on 32 vCPUs (Intel Xeon).", "r²SCAN+rVV10 single point with independent-particle optics, 2 runs (18 atoms, 64 k-points, spin-polarised): 4.9 min (1 k-point for the optics, 45 empty bands) and 78 min (154 empty bands, k·p interpolation between the k-points) on 16 vCPUs (Intel Xeon).", "Together these used 24 vCPU-hours."]}}